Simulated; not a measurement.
{"formula": "Ti6RhIr5", "space_group": "C2/m", "property": "relaxed structure and formation energy", "method": {"name": "r²SCAN", "program": "dft", "known_error": "On alloys and other crystals with few anions or none in our tests, it missed measured formation enthalpies by 0.05 eV per atom and volumes by 1.5% on average. Its competing phases and elements may have used any of our builds. Put on one zero, their energies agreed within 0.13 meV per atom in nine of ten, but about one magnetic run in fifty ended in another state."}, "notes": ["A learned potential took the relaxation's first steps, and DFT finished it. No distortion of lower symmetry was looked for, except any that an order of spins or orbitals brings, so the crystal may be unstable against one.", "The values with spin–orbit coupling rest on a further run, with no atom moved and the spins started along c. All the others leave it out.", "The hull is built from a list of measured and predicted phases of these elements, in the same method. Most of those were relaxed by a learned potential and then loosely by DFT, which in a few left the potential's cell as it was.", "In our tests the cohesive energies of 22 transition metals missed by 0.4 eV per atom on average, and a compound carries its elements' errors in proportion.", "The states at the Fermi level are averaged over about 0.1 eV.", "A label such as Ti1 counts that element's sites, in the structure's order.", "The formation energy is relative to ω-Ti (lower in r²SCAN than its usual form), fcc Rh and fcc Ir.", "Our list of phases has no other structure of this formula, so none was compared."], "caution": "Some of these results are doubtful; see the notes after them.", "structure": {"cell": {"a": 13.621, "b": 5.87, "c": 4.523, "beta": 100.34}, "sites": [["Ti", "4g", 0, 0.2509, 0], ["Ti", "8j", 0.1637, 0.2503, 0.6897], ["Rh", "2c", 0, 0, 0.5], ["Ir", "2d", 0, 0.5, 0.5], ["Ir", "4i", 0.1713, 0, 0.1957], ["Ir", "4i", 0.3275, 0, 0.8001]], "relaxed_in": "r²SCAN", "before_relaxation": {"source": "a calculated one from the Alexandria database", "space_group": "C2/m", "cell": {"a": 13.697, "b": 5.878, "c": 4.559, "beta": 100.06}, "sites": [["Ti", "4g", 0, 0.251, 0], ["Ti", "8j", 0.1645, 0.2504, 0.6886], ["Rh", "2c", 0, 0, 0.5], ["Ir", "2d", 0, 0.5, 0.5], ["Ir", "4i", 0.1703, 0, 0.1923], ["Ir", "4i", 0.3287, 0, 0.8039]]}}, "values": {"formation_energy_eV_per_atom": -0.921, "energy_above_hull_meV_per_atom": 15, "cohesive_energy_eV_per_atom": 6.68, "band_gap_eV": 0.0, "states_at_fermi_level_per_eV_per_atom": 0.73, "unenhanced_sommerfeld_coefficient_mJ_per_K2_per_mol_of_atoms": 1.72, "density_g_per_cm3": 12.61, "volume_Å3_per_atom": 14.82, "magnetic_order": "antiferromagnetic", "kind_of_order_is_decided_in_this_method": false, "net_moment_μB_per_formula_unit": 0.0, "formation_energy_with_spin_orbit_eV_per_atom": -0.915, "band_gap_with_spin_orbit_eV": 0.0, "states_at_fermi_level_with_spin_orbit_per_eV_per_atom": 0.74, "dimensions_of_bonding": 3, "is_polar": false, "nearest_neighbours_Å": {"Ti–Ir": 2.64, "Ti–Rh": 2.68}, "neighbours": {"Ti1": "6 Ir (2 at 2.69, 2 at 2.77 and 2 at 2.78 Å), 2 Rh at 2.70 Å and 4 Ti (2 at 2.84, 1 at 2.92 and 1 at 2.94 Å) [cuboctahedron]", "Ti2": "7 Ir at 2.64 to 2.72 Å, 1 Rh at 2.68 Å and 5 Ti at 2.84 to 3.32 Å", "Rh": "8 Ti (4 at 2.68 and 4 at 2.70 Å) and 4 Ir (2 at 2.91 and 2 at 2.93 Å) [cuboctahedron]", "Ir1": "8 Ti (4 at 2.68 and 4 at 2.69 Å), 2 Ir at 2.92 Å and 2 Rh at 2.93 Å [cuboctahedron]", "Ir2": "8 Ti at 2.66 to 2.77 Å, 1 Rh at 2.91 Å and 3 Ir (2 at 2.93 and 1 at 3.02 Å)", "Ir3": "8 Ti at 2.64 to 2.78 Å and 4 Ir (1 at 2.92, 2 at 2.93 and 1 at 3.02 Å)"}, "lowest_mixture_of_other_formulas": [{"formula": "TiIr", "space_group": "Cmmm", "share_of_atoms": 0.667, "formation_energy_eV_per_atom": -0.957, "structure_is_from": "OQMD"}, {"formula": "Ti2RhIr", "space_group": "Cmcm", "share_of_atoms": 0.333, "formation_energy_eV_per_atom": -0.895, "structure_is_by_analogy": true}], "energy_above_that_mixture_meV_per_atom": 15}, "notes_on_the_results": {"notes": ["The magnetic order is undecided, since the lowest states are too close to rank with confidence. Only some starts reach its moments, and DFT often gives such a metal moments that the real one lacks, so this one's may not be real."]}, "run_times": {"relaxation_and_ground_state": ["The learned potential PET-MAD, first guess at the structure, which DFT may not use (12 atoms): 15 s on 4 vCPUs (AMD EPYC).", "r²SCAN single point, 3 runs (12 atoms): from 9 s (192 k-points, light settings) to 13 s (60 k-points, spin-polarised) on 4 vCPUs (AMD EPYC), summing to 33 s.", "r²SCAN single point, 17 runs: from 9 s (12 atoms, 192 k-points, spin-polarised, light settings) to 3.0 min (24 atoms, 120 k-points, spin-polarised, light settings) on 16 vCPUs, summing to 12 min.", "r²SCAN relaxation, 4 runs: from 10 s (12 atoms, 216 k-points, 6 steps) to 5.4 min (24 atoms, 288 k-points, spin-polarised, 5 steps) on 16 vCPUs, summing to 6.5 min.", "r²SCAN single point with band energies (24 atoms, 288 k-points, bands at 164 k-points, spin-polarised): 96 s on 16 vCPUs (AMD EPYC).", "r²SCAN single point with density of states (24 atoms, 64 k-points, 512-point k-mesh for the density of states, spin-polarised): 40 s on 16 vCPUs (AMD EPYC).", "r²SCAN+SOC single point with density of states (24 atoms, 64 k-points, 512-point k-mesh for the density of states): 2.5 min on 16 vCPUs (AMD EPYC).", "Together these used 6.3 vCPU-hours."]}}